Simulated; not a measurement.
{"formula": "Fe2Pt", "space_group": "Immm", "property": "magnetic moments under pressure", "method": {"name": "r²SCAN, from cells of slightly less and more volume with the shape and atoms relaxed, at 0 K", "program": "dft", "known_error": "In our tests of r²SCAN on three strongly magnetic metals, the net moment's fall with pressure was within 12% of the measured one in two of them, but three times too small in YFe₂, and in 29 crystals whose d ln m/d ln V was 1 or more, another meta-GGA found no magnetic order in half, and typically differed by a factor of two in the rest."}, "notes": ["The values leave out spin–orbit coupling.", "The remaining notes are on the crystal's structure and ground state.", "r²SCAN puts the magnetic metals Cr, Fe and Co too low in energy beside many of their compounds, so one that has been made can seem unstable, most of all where that element is among its competing phases.", "r²SCAN can give a metal moments that are too large, or that the real one lacks, and can choose the wrong order."], "values": {"log_moment_slope_with_log_volume": 0.39, "hydrostatic_bulk_modulus_GPa": 197}, "structure": {"cell": {"a": 2.753, "b": 3.356, "c": 8.675}, "sites": [["Fe", "4i", 0, 0, 0.3275], ["Pt", "2a", 0, 0, 0]], "relaxed_in": "r²SCAN", "starting_structure": "a calculated one from the Alexandria database"}, "ground_state": {"method": "r²SCAN", "program": "dft", "energy_above_hull_meV_per_atom": 32, "magnetic_order": "ferromagnetic"}, "notes_on_the_results": {"notes": ["With 2% less and more volume (steps of 0.02 in ln V), and the shape and atoms relaxed, in the same magnetic order, the pressure changes by +4.13 and −3.77 GPa, which is a bulk modulus of 197 GPa. Each 1% of volume changes a by 0.25%, b by 0.45% and c by 0.30%.", "The integral of the spin density's size, which is 2.35 μB per atom, changes by −0.80% when squeezed and by +0.77% when stretched, so d ln m/d ln V is 0.39. The net moment changes by −0.040 and +0.039 μB per formula unit."]}, "run_times": {"this_property": ["r²SCAN relaxation in a fixed cell, 8 runs (3 atoms, 5,400 k-points, spin-polarised): from 14 s (1 step) to 25 s (3 steps) on 16 vCPUs (AMD EPYC), summing to 2.3 min."]}}